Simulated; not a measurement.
{"formula": "Cs2Np2VSe6", "space_group": "C2/m", "property": "relaxed structure and formation energy", "method": {"name": "r²SCAN+rVV10", "program": "dft", "known_error": "On compounds of Pa to Cm in our tests, with or without rVV10, it missed over 50 measured formation enthalpies by 0.07 to 0.08 eV per atom and 147 volumes by 2.2% on average."}, "notes": ["A learned potential took the relaxation's first steps, and DFT finished it. No distortion of lower symmetry was looked for, except any that an order of spins or orbitals brings, so the crystal may be unstable against one.", "The values with spin–orbit coupling rest on a further run, with no atom moved and the spins started along c. All the others leave it out. With Pa to Cm we haven't tested the coupling's effect on the formation energy against measurement, and it can differ much between functionals and between programs.", "The hull is built from a list of measured and predicted phases of these elements, in the same method. Most of those were relaxed by a learned potential and then loosely by DFT, which in a few left the potential's cell as it was.", "In our tests the cohesive energies of 22 transition metals missed by 0.4 eV per atom on average, and a compound carries its elements' errors in proportion.", "In our tests the cohesive energies of Th to Cm missed by up to 1 eV per atom.", "A label such as Se1 counts that element's sites, in the structure's order.", "The formation energy is relative to bcc Cs, α-Np, bcc V and trigonal Se.", "Our list of phases has no other structure of this formula, so none was compared.", "A partly filled 5f shell has several states in r²SCAN, and a calculation can end in one that is up to 0.1 eV per atom above the lowest, with another gap and another ranking of the magnetic orders.", "The moments on neptunium are the spins alone, without the orbital moment, which opposes the spin and is usually as large or larger. The real moments on neptunium, and their order, may be quite different, or they may vanish.", "Neptunium has no stable isotope, so this crystal is radioactive.", "r²SCAN+rVV10 can choose the wrong magnetic order, or give one to a crystal that really has none."], "caution": "Some of these results are doubtful; see the notes after them.", "structure": {"cell": {"a": 7.016, "b": 12.035, "c": 8.832, "beta": 105.71}, "sites": [["Cs", "4g", 0, 0.1693, 0], ["Np", "4h", 0, 0.3326, 0.5], ["V", "2c", 0, 0, 0.5], ["Se", "4i", 0.2558, 0, 0.3208], ["Se", "8j", 0.2221, 0.1577, 0.6812]], "relaxed_in": "r²SCAN+rVV10", "before_relaxation": {"source": "a calculated one from the Alexandria database", "space_group": "C2/m", "cell": {"a": 7.023, "b": 12.047, "c": 8.924, "beta": 105.74}, "sites": [["Cs", "4g", 0, 0.1699, 0], ["Np", "4h", 0, 0.3328, 0.5], ["V", "2c", 0, 0, 0.5], ["Se", "4i", 0.2513, 0, 0.3237], ["Se", "8j", 0.2196, 0.1559, 0.6782]]}}, "values": {"formation_energy_eV_per_atom": -1.531, "energy_above_hull_meV_per_atom": 39, "cohesive_energy_eV_per_atom": 4.49, "band_gap_eV": 0.42, "gap_is_direct": true, "least_direct_gap_eV": 0.42, "density_g_per_cm3": 5.85, "volume_Å3_per_atom": 32.63, "magnetic_order": "ferromagnetic", "kind_of_order_is_decided_in_this_method": false, "net_moment_μB_per_formula_unit": 9.0, "formation_energy_with_spin_orbit_eV_per_atom": -1.523, "band_gap_with_spin_orbit_eV": 0.36, "dimensions_of_bonding": 3, "is_polar": false, "nearest_neighbours_Å": {"V–Se": 2.69, "Np–Se": 2.83, "Cs–Se": 3.56}, "neighbours": {"Cs": "6 Se (2 at 3.56, 2 at 3.57 and 2 at 3.62 Å)", "Np": "6 Se (2 at 2.83 and 4 at 2.84 Å) [NpSe₆ octahedron, angles 83 to 94°]", "V": "6 Se (4 at 2.69 and 2 at 2.70 Å) [VSe₆ octahedron]", "Se1": "1 V at 2.70 Å, 2 Np at 2.83 Å and 2 Cs at 3.56 Å", "Se2": "1 V at 2.69 Å, 2 Np at 2.84 Å and 2 Cs at 3.57 and 3.62 Å"}, "lowest_mixture_of_other_formulas": [{"formula": "CsNpSe2", "space_group": "P6_3/mmc", "share_of_atoms": 0.291, "formation_energy_eV_per_atom": -1.803, "structure_is_from": "Alexandria"}, {"formula": "Cs3VSe4", "space_group": "Pnma", "share_of_atoms": 0.291, "formation_energy_eV_per_atom": -1.328, "structure_is_from": "Alexandria"}, {"formula": "NpVSe3", "space_group": "Pnma", "share_of_atoms": 0.273, "formation_energy_eV_per_atom": -1.455, "structure_is_by_analogy": true}, {"formula": "Np3Se5", "space_group": "Pnma", "share_of_atoms": 0.145, "formation_energy_eV_per_atom": -1.8, "structure_is_from": "the Materials Project"}], "energy_above_that_mixture_meV_per_atom": 39}, "notes_on_the_results": {"notes": ["Through its 6 Se, Np shares edges with 3 Np and 3 V. Through its 6 Se, V shares edges with 6 Np. That count leaves out Cs.", "The magnetic order is undecided, since the lowest states are too close to rank with confidence.", "The band gap is direct, at the zone-boundary point k = (0, 0, 0.5). Both edges of the gap belong to the majority spin. The valence bands are as high at a point near k = (0.17, 0, −0.53), to within 0.01 eV. r²SCAN puts the filled 5f levels of neptunium too high and the empty ones too low, so the real gap may be much wider than r²SCAN's. Here k is in the reciprocal axes of the conventional cell.", "Spin–orbit coupling changes the gap by at most a third, and on average narrows the direct gaps by under a third of the least one, so the bands are taken not to be inverted by it."]}, "run_times": {"relaxation_and_ground_state": ["The learned potential PET-OMat, first guess at the structure, which DFT may not use (11 atoms): 10 s on 4 vCPUs (AMD EPYC).", "r²SCAN+rVV10 single point, 6 runs (11 atoms, spin-polarised): from 85 s to 3.2 min (both of those: 36 k-points, light settings) on 4 vCPUs (Intel Xeon), summing to 12 min.", "r²SCAN+rVV10 single point, 13 runs (spin-polarised): from 30 s (11 atoms, 48 k-points, light settings) to 17 min (22 atoms, 21 k-points, light settings) on 16 vCPUs, summing to 32 min.", "r²SCAN+rVV10 relaxation (11 atoms, 63 k-points, spin-polarised, 6 steps): 4.0 min on 16 vCPUs (Intel Xeon).", "r²SCAN+rVV10 single point with band energies, 4 runs (11 atoms, spin-polarised): from 56 s (36 k-points, bands at 17 k-points) to 2.9 min (108 k-points, bands at 136 k-points) on 16 vCPUs (Intel Xeon), summing to 6.9 min.", "r²SCAN+rVV10+SOC single point with band energies, 2 runs (11 atoms, 36 k-points): 5.5 min (bands at 17 k-points) and 8.6 min (with a search for the band edges over many further k-points) on 16 vCPUs.", "Together these used 16 vCPU-hours."]}}